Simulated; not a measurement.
{"formula": "Ca3Pt2Zn2P4", "space_group": "P-3m1", "property": "Bader charges", "method": {"name": "r²SCAN, with Bader's analysis of the density", "program": "our DFT code", "known_error": "In our tests on over 100 crystals, our DFT code's and VASP's mean charges of an element differed by 0.01 e in the median, and by about 0.3 e at most, in perchlorates, where our DFT code's match a calculation with all the electrons."}, "notes": ["Sites are numbered by element in the order of the structure's list, and are given only where an element's atoms differ by 0.05 e or more.", "A Bader charge is not an oxidation state: in a salt it's usually smaller, and in an alloy it also counts how the atoms share the space.", "Our own script averages the atoms' charges, and gives any maximum of the density on a bond between two like atoms of a non-metal or metalloid to those atoms.", "Electrons between the atoms, as in an electride, count as an atom's unless the density has a maximum there.", "The values leave out spin–orbit coupling."], "values": {"mean_charges_e": {"Ca": 1.46, "Pt": -0.93, "Zn": 0.63, "P": -0.95}, "charges_of_unlike_sites_e": {"P1": -1.35, "P2": -0.54}, "mean_basin_volumes_Å3": {"Ca": 13.3, "Pt": 25.3, "Zn": 14.1, "P": 24.1}}, "structure": {"cell": {"a": 4.026, "c": 15.33}, "sites": [["Ca", "1a", 0, 0, 0], ["Ca", "2c", 0, 0, 0.2773], ["Pt", "2d", "1/3", "2/3", 0.1372], ["Zn", "2d", "1/3", "2/3", 0.5591], ["P", "2d", "1/3", "2/3", 0.3953], ["P", "2d", "1/3", "2/3", 0.8587]], "relaxed_in": "r²SCAN", "starting_structure": "a calculated one, made by putting other elements into a structure from the Materials Project or the Crystallography Open Database and relaxing it with the learned potential PET-OMat"}, "ground_state": {"method": "r²SCAN", "program": "our DFT code", "energy_above_hull_meV_per_atom": 23, "magnetic_order": "none"}, "run_times": {"this_property": ["Our DFT code, r²SCAN single point with Bader charges (11 atoms, 576 k-points): 25 s on 4 vCPUs (AMD EPYC)."]}}